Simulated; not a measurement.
{"material": "LaTe on InP(110)", "family": "metallic compounds on III–V and II–VI semiconductors", "design": {"semiconductor": "InP", "face": "(110)", "contact": "LaTe"}, "name": "LaTe on InP(110)", "semiconductor": "InP", "semiconductor_face": "(110)", "contact": "LaTe", "contact_structure": "relaxed from COD 4344351", "contact_space_group": "Fm-3m", "spin": "none, so any magnetic order is left out", "terminating_element": null, "segregated_element": null, "method": "Periodic cells of alternating semiconductor and contact, each with two interfaces and its own orientation of the contact, which takes the strain. The learned potential PET-MAD chose each cell's endings and arrangement. Our DFT code then relaxed all but the semiconductor's middle in r²SCAN (PAW, 480 eV). A barrier joins r²SCAN's Fermi level to the bulk's HSE06 band edges through the electrostatic potential in that middle, with spin–orbit coupling in the valence edge. It and the interface energy are means of the cell's two interfaces. The interface energy is against the bulk semiconductor and the strained contact, whose strain energy is the learned potential's, at the chemical potentials given, which are in the middle of any range that is left free, and against the pure element for any added atoms. That with no reservoir has each cell at the potentials that favour it least, of those that the two crystals allow. A relaxation has settled once its forces are under 0.12 eV/Å and the next step promises under 0.03 eV, or once they are under 0.35 eV/Å and two steps have gained under 0.03 eV.", "check_against_measurements": {"summary": "This method failed its comparison with measurements on such contacts. Against 47 published barriers of cleanly laid contacts on III–V crystals, nearly all pure metals and two on an antimony-covered face, it was 0.30 eV off (root mean square), and 0.19 eV too low on average. The difference between two contacts on one crystal was 0.22 eV off, which is worse than the 0.17 eV of predicting none, though the difference between two semiconductors under one metal did beat that. These compounds, the ordered alloys and interface energies are unchecked. So these values are this method's, and aren't known to be a real contact's.", "properties": {}}, "notes": ["every interface is clean and at 0 K; the search lets the outer 3 to 4 Å of each crystal mix, which for a reactive metal can take up most or all of the contact, as that may be only 11 Å thick", "the search is short and can miss the lowest arrangement, and the barriers have no image lowering or band bending", "the k-mesh is shifted to leave out the zone's centre, so states at a band's very edge aren't sampled; a negative barrier means that the Fermi level lies in the band, and its size is rough", "VASP supplied the band edges' small steps from the k-mesh to the true extrema, and the spin–orbit shift"], "caution": "Some of these results are doubtful; see the notes after them.", "electron_barrier_eV": 0.13, "hole_barrier_eV": 1.2, "hse06_band_gap_eV": 1.34, "interface_energy_J_per_m2": 0.1, "interface_energy_with_no_reservoir_J_per_m2": 0.81, "values_are": "means over the cells", "cells_without_a_result": 0, "barrier_standard_error_eV": 0.1, "barrier_standard_error_is": "from the 0.14 eV by which such a contact's cells usually scatter", "chemical_potentials_against_the_elements_eV": {"In": -0.38, "P": -0.38, "La": -1.84, "Te": -1.84}, "cells": [{"contact_face": "(111)", "contact_strains_percent": [5.0, 2.8], "area_angstrom2": 98.6, "formula": "In43La25P47Te20", "electron_barrier_eV": 0.11, "hole_barrier_eV": 1.22, "interface_energy_J_per_m2": 0.1, "rough_electron_barriers_at_the_semiconductors_upper_and_lower_faces_from_the_field_in_its_middle_eV": [0.18, 0.04], "k_mesh": [4, 2, 1], "largest_force_eV_per_angstrom": 0.048, "relaxation_settled": true, "thickest_mixed_layer_angstrom": 0.8, "contact_atoms": 45, "contact_atoms_over_3.6_angstrom_from_the_semiconductors": 31, "structure_from_the_learned_potential": {"lattice_angstrom": [[-8.349, 0.0, 0.0], [-4.174, -11.807, 0.0], [4.44, 4.213, 39.595]], "species": ["Te", "Te", "Te", "Te", "Te", "La", "La", "La", "La", "La", "P", "P", "P", "In", "P", "In", "P", "P", "P", "In", "In", "In", "In", "P", "In", "P", "In", "In", "P", "P", "In", "In", "In", "In", "P", "P", "P", "P", "In", "In", "In", "In", "P", "P", "P", "P", "In", "In", "In", "In", "P", "P", "P", "P", "In", "In", "In", "In", "P", "P", "P", "P", "In", "In", "In", "In", "P", "P", "P", "P", "In", "In", "In", "In", "P", "P", "P", "P", "P", "In", "P", "In", "P", "In", "P", "In", "In", "In", "In", "P", "P", "P", "In", "P", "In", "In", "P", "P", "P", "La", "La", "La", "La", "La", "P", "Te", "Te", "Te", "Te", "Te", "La", "La", "La", "La", "La", "Te", "Te", "Te", "Te", "Te", "La", "La", "La", "La", "La", "Te", "Te", "Te", "Te", "Te", "La", "La", "La", "La", "La"], "cartesian_positions_angstrom": [[-7.328, -2.744, -14.407], [-3.285, -5.23, -14.368], [-3.274, -0.266, -14.356], [-7.375, -7.385, -14.354], [-11.443, -9.745, -14.208], [-0.614, -0.632, -12.364], [-4.61, -2.624, -12.346], [-8.446, -9.583, -12.206], [-4.724, -7.322, -12.15], [-8.478, -5.273, -12.103], [-1.892, -3.159, -11.849], [-5.822, -9.945, -11.502], [-5.936, -4.789, -11.182], [-10.351, -11.767, -10.862], [-8.415, -7.403, -9.788], [-10.46, -9.076, -9.485], [-4.325, -1.431, -9.426], [-8.149, -1.309, -9.414], [-4.042, -7.386, -9.389], [-2.045, -2.688, -9.378], [-6.22, -8.76, -9.268], [-6.285, -3.129, -9.207], [-8.405, -6.041, -7.45], [-2.043, -4.363, -7.408], [-4.108, -5.909, -7.326], [-6.273, -10.344, -7.297], [-4.203, 0.008, -7.283], [-12.482, -11.753, -7.255], [-10.409, -10.294, -7.252], [-6.289, -4.586, -7.199], [-6.262, -2.952, -5.218], [-2.087, -2.952, -5.218], [-6.262, -8.855, -5.218], [-10.436, -8.855, -5.218], [-8.349, -7.38, -5.218], [-4.174, -7.38, -5.218], [-4.174, -1.476, -5.218], [-8.349, -1.476, -5.218], [-4.174, 0.0, -3.131], [0.0, 0.0, -3.131], [-4.174, -5.904, -3.131], [-8.349, -5.904, -3.131], [-6.262, -4.428, -3.131], [-2.087, -4.428, -3.131], [-6.262, -10.331, -3.131], [-10.436, -10.331, -3.131], [-6.262, -8.855, -1.044], [-10.436, -8.855, -1.044], [-2.087, -2.952, -1.044], [-6.262, -2.952, -1.044], [-4.174, -1.476, -1.044], [-8.349, -1.476, -1.044], [-4.174, -7.38, -1.044], [-8.349, -7.38, -1.044], [-4.174, -5.904, 1.044], [-8.349, -5.904, 1.044], [0.0, 0.0, 1.044], [-4.174, 0.0, 1.044], [-6.262, -10.331, 1.044], [-10.436, -10.331, 1.044], [-2.087, -4.428, 1.044], [-6.262, -4.428, 1.044], [-2.087, -2.952, 3.131], [-6.262, -2.952, 3.131], [-10.436, -8.855, 3.131], [-6.262, -8.855, 3.131], [-4.174, -7.38, 3.131], [-8.349, -7.38, 3.131], [-8.349, -1.476, 3.131], [-4.174, -1.476, 3.131], [0.0, 0.0, 5.218], [-4.174, 0.0, 5.218], [-8.349, -5.904, 5.218], [-4.174, -5.904, 5.218], [-2.087, -4.428, 5.218], [-6.262, -4.428, 5.218], [-10.436, -10.331, 5.218], [-6.262, -10.331, 5.218], [-8.311, -7.527, 7.212], [-6.346, -2.915, 7.285], [-8.385, -1.411, 7.282], [-2.044, -2.946, 7.293], [-4.186, -1.508, 7.295], [-10.47, -8.883, 7.311], [-4.187, -7.323, 7.379], [-6.198, -8.974, 7.417], [-4.196, -5.554, 9.258], [-8.379, -6.15, 9.276], [-8.265, -11.758, 9.271], [-10.604, -10.408, 9.41], [-1.888, -4.38, 9.456], [-6.482, -4.31, 9.46], [-0.121, -0.2, 9.543], [-6.251, -10.243, 9.705], [-8.385, -2.906, 10.909], [-3.046, -8.471, 11.036], [-8.889, -7.819, 11.336], [-4.112, -1.388, 11.395], [-4.288, -6.318, 11.694], [-6.262, -8.329, 12.234], [-5.507, -3.625, 12.384], [-9.68, -10.914, 12.324], [-9.944, -5.471, 12.523], [-1.558, -0.718, 12.626], [-4.064, -10.145, 12.827], [-7.041, -5.668, 14.556], [-6.922, -1.242, 14.51], [-2.842, -3.214, 14.604], [-7.322, -10.368, 14.623], [-10.961, -7.611, 14.85], [-4.257, -5.513, 16.509], [-8.424, -3.299, 16.446], [-4.324, -0.968, 16.482], [-4.162, -10.254, 15.776], [-8.349, -7.889, 16.55], [-5.72, -3.256, 18.243], [-1.428, -0.754, 18.009], [-9.936, -10.324, 18.071], [-5.514, -8.075, 18.11], [-9.82, -5.547, 18.263], [-2.811, -7.96, 19.986], [-7.024, -5.701, 19.99], [-2.887, -3.119, 19.926], [-7.097, -0.844, 19.933], [-7.14, -10.334, 19.936], [-4.194, -5.567, 21.741], [-8.461, -3.261, 21.661], [-4.363, -0.852, 21.742], [-4.326, -10.264, 21.706], [-8.486, -8.012, 21.792], [-9.942, -10.364, 23.513], [-5.742, -7.871, 23.457], [-9.746, -5.568, 23.488], [-5.759, -3.272, 23.422], [-1.526, -0.876, 23.331]]}, "structure_relaxed_in_r2scan": {"lattice_angstrom": [[-8.349, 0.0, 0.0], [-4.174, -11.807, 0.0], [4.506, 4.331, 39.713]], "species": ["Te", "Te", "Te", "Te", "Te", "La", "La", "La", "La", "La", "P", "P", "P", "In", "P", "In", "P", "P", "P", "In", "In", "In", "In", "P", "In", "P", "In", "In", "P", "P", "In", "In", "In", "In", "P", "P", "P", "P", "In", "In", "In", "In", "P", "P", "P", "P", "In", "In", "In", "In", "P", "P", "P", "P", "In", "In", "In", "In", "P", "P", "P", "P", "In", "In", "In", "In", "P", "P", "P", "P", "In", "In", "In", "In", "P", "P", "P", "P", "P", "In", "P", "In", "P", "In", "P", "In", "In", "In", "In", "P", "P", "P", "In", "P", "In", "In", "P", "P", "P", "La", "La", "La", "La", "La", "P", "Te", "Te", "Te", "Te", "Te", "La", "La", "La", "La", "La", "Te", "Te", "Te", "Te", "Te", "La", "La", "La", "La", "La", "Te", "Te", "Te", "Te", "Te", "La", "La", "La", "La", "La"], "cartesian_positions_angstrom": [[-7.368, -2.7, -14.414], [-3.306, -5.168, -14.404], [-3.286, -0.289, -14.394], [-7.387, -7.389, -14.384], [-11.52, -9.74, -14.25], [-0.615, -0.594, -12.333], [-4.622, -2.632, -12.367], [-8.545, -9.658, -12.383], [-4.747, -7.318, -12.217], [-8.542, -5.295, -12.144], [-1.896, -3.132, -11.836], [-5.925, -9.918, -11.565], [-5.971, -4.809, -11.218], [-10.352, -11.754, -10.738], [-8.44, -7.353, -9.739], [-10.432, -9.036, -9.46], [-4.336, -1.424, -9.432], [-8.141, -1.32, -9.413], [-4.065, -7.392, -9.435], [-2.048, -2.704, -9.38], [-6.267, -8.76, -9.318], [-6.285, -3.166, -9.242], [-8.417, -6.029, -7.449], [-2.061, -4.362, -7.393], [-4.114, -5.932, -7.358], [-6.282, -10.338, -7.315], [-4.207, 0.0, -7.283], [-12.49, -11.757, -7.264], [-10.415, -10.305, -7.243], [-6.291, -4.586, -7.195], [-6.262, -2.952, -5.218], [-2.087, -2.952, -5.218], [-6.262, -8.855, -5.218], [-10.436, -8.855, -5.218], [-8.349, -7.38, -5.218], [-4.174, -7.38, -5.218], [-4.174, -1.476, -5.218], [-8.349, -1.476, -5.218], [-4.174, 0.0, -3.131], [0.0, 0.0, -3.131], [-4.174, -5.904, -3.131], [-8.349, -5.904, -3.131], [-6.262, -4.428, -3.131], [-2.087, -4.428, -3.131], [-6.262, -10.331, -3.131], [-10.436, -10.331, -3.131], [-6.262, -8.855, -1.044], [-10.436, -8.855, -1.044], [-2.087, -2.952, -1.044], [-6.262, -2.952, -1.044], [-4.174, -1.476, -1.044], [-8.349, -1.476, -1.044], [-4.174, -7.38, -1.044], [-8.349, -7.38, -1.044], [-4.174, -5.904, 1.044], [-8.349, -5.904, 1.044], [0.0, 0.0, 1.044], [-4.174, 0.0, 1.044], [-6.262, -10.331, 1.044], [-10.436, -10.331, 1.044], [-2.087, -4.428, 1.044], [-6.262, -4.428, 1.044], [-2.087, -2.952, 3.131], [-6.262, -2.952, 3.131], [-10.436, -8.855, 3.131], [-6.262, -8.855, 3.131], [-4.174, -7.38, 3.131], [-8.349, -7.38, 3.131], [-8.349, -1.476, 3.131], [-4.174, -1.476, 3.131], [0.0, 0.0, 5.218], [-4.174, 0.0, 5.218], [-8.349, -5.904, 5.218], [-4.174, -5.904, 5.218], [-2.087, -4.428, 5.218], [-6.262, -4.428, 5.218], [-10.436, -10.331, 5.218], [-6.262, -10.331, 5.218], [-8.314, -7.508, 7.21], [-6.338, -2.94, 7.3], [-8.382, -1.437, 7.262], [-2.054, -2.954, 7.271], [-4.178, -1.54, 7.276], [-10.468, -8.892, 7.342], [-4.165, -7.252, 7.442], [-6.166, -8.923, 7.41], [-4.238, -5.556, 9.526], [-8.445, -6.138, 9.297], [-8.21, -11.822, 9.296], [-10.461, -10.503, 9.365], [-1.934, -4.334, 9.438], [-6.547, -4.29, 9.493], [-0.072, -0.136, 9.486], [-6.218, -10.23, 9.634], [-8.507, -2.828, 10.772], [-3.254, -8.385, 10.697], [-8.994, -7.704, 11.349], [-4.067, -1.223, 11.543], [-4.353, -5.941, 12.083], [-6.188, -8.192, 12.034], [-5.648, -3.41, 12.414], [-9.7, -10.654, 12.279], [-9.984, -5.342, 12.594], [-1.506, -0.628, 12.708], [-4.115, -10.054, 12.864], [-7.099, -5.502, 14.65], [-6.902, -1.063, 14.573], [-2.834, -3.042, 14.679], [-7.324, -10.176, 14.596], [-10.913, -7.514, 14.854], [-4.243, -5.392, 16.479], [-8.43, -3.136, 16.513], [-4.284, -0.794, 16.52], [-4.172, -10.089, 15.758], [-8.359, -7.787, 16.594], [-5.67, -3.117, 18.266], [-1.413, -0.598, 18.088], [-9.928, -10.177, 18.135], [-5.519, -7.912, 18.14], [-9.824, -5.428, 18.3], [-2.854, -7.814, 20.04], [-7.003, -5.512, 20.045], [-2.872, -3.012, 20.0], [-7.046, -0.718, 19.99], [-7.063, -10.193, 20.008], [-4.208, -5.428, 21.789], [-8.424, -3.099, 21.739], [-4.312, -0.71, 21.785], [-4.291, -10.156, 21.784], [-8.451, -7.855, 21.802], [-9.877, -10.21, 23.535], [-5.709, -7.737, 23.499], [-9.772, -5.444, 23.529], [-5.68, -3.104, 23.509], [-1.515, -0.738, 23.446]]}}, {"contact_face": "(110)", "contact_strains_percent": [5.0, 5.0], "area_angstrom2": 98.6, "formula": "In45La24P48Te21", "electron_barrier_eV": 0.15, "hole_barrier_eV": 1.18, "interface_energy_J_per_m2": 0.1, "rough_electron_barriers_at_the_semiconductors_upper_and_lower_faces_from_the_field_in_its_middle_eV": [0.31, -0.01], "k_mesh": [4, 2, 1], "largest_force_eV_per_angstrom": 0.061, "relaxation_settled": true, "thickest_mixed_layer_angstrom": 1.8, "contact_atoms": 45, "contact_atoms_over_3.6_angstrom_from_the_semiconductors": 30, "structure_from_the_learned_potential": {"lattice_angstrom": [[8.349, 0.0, 0.0], [0.0, 11.807, 0.0], [-3.615, 4.095, 42.134]], "species": ["Te", "Te", "Te", "La", "La", "La", "Te", "Te", "La", "P", "Te", "P", "La", "La", "La", "La", "In", "In", "P", "P", "In", "In", "P", "P", "P", "In", "P", "In", "In", "In", "P", "P", "In", "In", "P", "P", "In", "In", "In", "In", "In", "P", "P", "P", "P", "In", "In", "In", "In", "P", "P", "P", "P", "In", "In", "In", "In", "P", "P", "P", "P", "In", "In", "In", "In", "P", "P", "P", "P", "In", "In", "In", "In", "P", "P", "P", "P", "In", "In", "In", "In", "P", "P", "P", "P", "P", "In", "In", "In", "P", "In", "P", "P", "In", "In", "P", "P", "In", "In", "P", "P", "In", "In", "P", "P", "P", "La", "La", "La", "P", "La", "Te", "Te", "La", "Te", "La", "La", "Te", "Te", "Te", "La", "La", "La", "Te", "Te", "Te", "La", "La", "La", "Te", "Te", "Te", "La", "La", "La", "Te", "Te", "Te"], "cartesian_positions_angstrom": [[3.152, 4.232, -17.05], [5.881, 0.115, -16.874], [0.376, 7.944, -16.674], [5.966, 5.948, -16.831], [3.141, 10.011, -16.719], [0.507, 2.19, -16.276], [4.494, 7.876, -14.905], [6.612, 3.818, -14.579], [1.906, 5.991, -14.29], [1.812, 3.229, -14.017], [1.984, 11.506, -14.016], [6.198, 11.75, -13.003], [4.182, 2.293, -12.966], [4.152, 9.63, -12.28], [8.161, 9.637, -12.258], [8.303, 2.286, -12.165], [8.185, 5.796, -11.739], [4.176, 5.706, -11.774], [1.992, 7.641, -11.656], [6.179, 7.565, -11.522], [5.899, 0.358, -10.546], [2.298, 2.643, -9.806], [0.052, 4.27, -9.564], [8.215, 10.541, -9.511], [4.136, 4.47, -9.434], [1.986, 8.93, -9.393], [4.25, 10.405, -9.357], [6.174, 2.967, -9.328], [6.273, 8.761, -9.259], [0.037, 5.773, -7.406], [2.094, 1.565, -7.4], [2.063, 7.396, -7.364], [4.155, 5.888, -7.32], [0.04, 0.062, -7.268], [6.304, 7.285, -7.252], [6.26, 1.483, -7.239], [4.126, 0.071, -7.217], [2.087, 2.952, -5.218], [2.087, 8.855, -5.218], [6.262, 2.952, -5.218], [6.262, 8.855, -5.218], [0.0, 10.331, -5.218], [0.0, 4.428, -5.218], [4.174, 10.331, -5.218], [4.174, 4.428, -5.218], [4.174, 5.904, -3.131], [4.174, 0.0, -3.131], [0.0, 5.904, -3.131], [0.0, 0.0, -3.131], [2.087, 1.476, -3.131], [2.087, 7.38, -3.131], [6.262, 1.476, -3.131], [6.262, 7.38, -3.131], [6.262, 8.855, -1.044], [6.262, 2.952, -1.044], [2.087, 8.855, -1.044], [2.087, 2.952, -1.044], [4.174, 4.428, -1.044], [4.174, 10.331, -1.044], [0.0, 4.428, -1.044], [0.0, 10.331, -1.044], [0.0, 0.0, 1.044], [0.0, 5.904, 1.044], [4.174, 0.0, 1.044], [4.174, 5.904, 1.044], [6.262, 7.38, 1.044], [6.262, 1.476, 1.044], [2.087, 7.38, 1.044], [2.087, 1.476, 1.044], [2.087, 2.952, 3.131], [2.087, 8.855, 3.131], [6.262, 2.952, 3.131], [6.262, 8.855, 3.131], [0.0, 10.331, 3.131], [0.0, 4.428, 3.131], [4.174, 10.331, 3.131], [4.174, 4.428, 3.131], [4.174, 5.904, 5.218], [4.174, 0.0, 5.218], [0.0, 5.904, 5.218], [0.0, 0.0, 5.218], [2.087, 1.476, 5.218], [2.087, 7.38, 5.218], [6.262, 1.476, 5.218], [6.262, 7.38, 5.218], [8.346, 10.262, 7.211], [6.216, 8.864, 7.248], [6.278, 3.007, 7.266], [2.067, 2.898, 7.316], [0.029, 4.47, 7.327], [2.087, 8.803, 7.355], [4.136, 4.438, 7.363], [4.152, 10.338, 7.365], [0.021, 6.02, 9.35], [8.211, 11.585, 9.359], [6.382, 1.578, 9.352], [2.053, 1.2, 9.398], [3.902, 5.918, 9.423], [4.38, 0.034, 9.427], [6.175, 7.441, 9.453], [2.021, 7.63, 9.674], [6.995, 9.53, 10.919], [1.785, 3.012, 11.075], [8.097, 4.43, 11.384], [3.8, 4.407, 11.698], [4.87, 10.976, 11.865], [2.004, 9.841, 11.98], [6.093, 2.214, 12.108], [5.943, 6.353, 12.195], [8.114, 8.231, 12.945], [1.431, 5.751, 13.432], [0.343, 0.585, 13.603], [3.777, 7.944, 14.153], [6.322, 10.102, 14.249], [6.743, 4.395, 14.616], [8.063, 2.206, 16.405], [5.001, 6.198, 16.625], [2.304, 4.305, 16.417], [5.326, 0.425, 16.537], [7.646, 8.126, 16.674], [3.729, 2.309, 18.676], [6.497, 10.196, 18.793], [0.895, 6.263, 18.764], [6.54, 4.196, 18.706], [0.95, 0.374, 18.769], [3.69, 8.161, 18.812], [7.801, 2.343, 21.02], [2.345, 10.178, 20.938], [5.136, 6.099, 20.978], [2.318, 4.21, 20.909], [5.039, 0.38, 20.895], [7.888, 8.2, 20.937], [3.717, 2.266, 23.165], [6.455, 10.252, 23.034], [0.932, 6.192, 23.105], [6.436, 4.313, 23.332], [0.93, 0.335, 23.134], [3.808, 8.07, 23.194]]}, "structure_relaxed_in_r2scan": {"lattice_angstrom": [[8.349, 0.0, 0.0], [0.0, 11.807, 0.0], [-3.719, 4.001, 42.139]], "species": ["Te", "Te", "Te", "La", "La", "La", "Te", "Te", "La", "P", "Te", "P", "La", "La", "La", "La", "In", "In", "P", "P", "In", "In", "P", "P", "P", "In", "P", "In", "In", "In", "P", "P", "In", "In", "P", "P", "In", "In", "In", "In", "In", "P", "P", "P", "P", "In", "In", "In", "In", "P", "P", "P", "P", "In", "In", "In", "In", "P", "P", "P", "P", "In", "In", "In", "In", "P", "P", "P", "P", "In", "In", "In", "In", "P", "P", "P", "P", "In", "In", "In", "In", "P", "P", "P", "P", "P", "In", "In", "In", "P", "In", "P", "P", "In", "In", "P", "P", "In", "In", "P", "P", "In", "In", "P", "P", "P", "La", "La", "La", "P", "La", "Te", "Te", "La", "Te", "La", "La", "Te", "Te", "Te", "La", "La", "La", "Te", "Te", "Te", "La", "La", "La", "Te", "Te", "Te", "La", "La", "La", "Te", "Te", "Te"], "cartesian_positions_angstrom": [[3.209, 4.272, -17.023], [5.92, 0.149, -16.797], [0.413, 7.983, -16.6], [5.993, 5.97, -16.852], [3.214, 10.03, -16.766], [0.444, 2.217, -16.399], [4.588, 7.912, -14.878], [6.508, 3.742, -14.581], [2.003, 5.993, -14.358], [1.777, 3.208, -14.095], [1.95, 11.474, -13.998], [6.187, 11.713, -12.942], [4.119, 2.188, -13.073], [4.132, 9.612, -12.291], [8.152, 9.593, -12.306], [8.28, 2.269, -12.26], [8.232, 5.802, -11.794], [4.176, 5.704, -11.794], [1.992, 7.652, -11.663], [6.186, 7.555, -11.537], [5.946, 0.336, -10.471], [2.28, 2.67, -9.83], [0.04, 4.288, -9.59], [8.205, 10.54, -9.53], [4.121, 4.489, -9.441], [1.986, 8.92, -9.408], [4.235, 10.418, -9.371], [6.171, 2.999, -9.328], [6.257, 8.75, -9.274], [0.029, 5.76, -7.425], [2.083, 1.57, -7.405], [2.053, 7.393, -7.36], [4.155, 5.885, -7.33], [0.037, 0.058, -7.274], [6.302, 7.288, -7.246], [6.253, 1.484, -7.244], [4.116, 0.066, -7.224], [2.087, 2.952, -5.218], [2.087, 8.855, -5.218], [6.262, 2.952, -5.218], [6.262, 8.855, -5.218], [0.0, 10.331, -5.218], [0.0, 4.428, -5.218], [4.174, 10.331, -5.218], [4.174, 4.428, -5.218], [4.174, 5.904, -3.131], [4.174, 0.0, -3.131], [0.0, 5.904, -3.131], [0.0, 0.0, -3.131], [2.087, 1.476, -3.131], [2.087, 7.38, -3.131], [6.262, 1.476, -3.131], [6.262, 7.38, -3.131], [6.262, 8.855, -1.044], [6.262, 2.952, -1.044], [2.087, 8.855, -1.044], [2.087, 2.952, -1.044], [4.174, 4.428, -1.044], [4.174, 10.331, -1.044], [0.0, 4.428, -1.044], [0.0, 10.331, -1.044], [0.0, 0.0, 1.044], [0.0, 5.904, 1.044], [4.174, 0.0, 1.044], [4.174, 5.904, 1.044], [6.262, 7.38, 1.044], [6.262, 1.476, 1.044], [2.087, 7.38, 1.044], [2.087, 1.476, 1.044], [2.087, 2.952, 3.131], [2.087, 8.855, 3.131], [6.262, 2.952, 3.131], [6.262, 8.855, 3.131], [0.0, 10.331, 3.131], [0.0, 4.428, 3.131], [4.174, 10.331, 3.131], [4.174, 4.428, 3.131], [4.174, 5.904, 5.218], [4.174, 0.0, 5.218], [0.0, 5.904, 5.218], [0.0, 0.0, 5.218], [2.087, 1.476, 5.218], [2.087, 7.38, 5.218], [6.262, 1.476, 5.218], [6.262, 7.38, 5.218], [8.362, 10.292, 7.213], [6.255, 8.875, 7.253], [6.282, 3.016, 7.301], [2.087, 2.867, 7.397], [0.055, 4.448, 7.308], [2.083, 8.806, 7.36], [4.142, 4.451, 7.347], [4.162, 10.318, 7.328], [0.089, 5.939, 9.388], [8.261, 11.654, 9.36], [6.346, 1.553, 9.355], [2.06, 1.289, 9.507], [3.99, 6.003, 9.391], [4.32, 0.027, 9.39], [6.269, 7.47, 9.408], [2.034, 7.642, 9.651], [7.037, 9.537, 10.89], [1.99, 2.592, 11.804], [8.119, 4.311, 11.352], [3.888, 4.564, 11.517], [4.879, 10.889, 11.802], [2.044, 9.837, 11.974], [5.874, 2.248, 12.092], [6.097, 6.267, 12.127], [8.166, 8.25, 12.907], [1.589, 5.535, 13.241], [0.11, 0.468, 13.654], [3.772, 7.852, 14.108], [6.275, 9.995, 14.257], [6.728, 4.344, 14.623], [7.946, 2.096, 16.399], [4.967, 6.131, 16.601], [2.261, 4.206, 16.425], [5.202, 0.342, 16.516], [7.572, 8.066, 16.654], [3.659, 2.192, 18.685], [6.405, 10.134, 18.791], [0.832, 6.191, 18.711], [6.462, 4.132, 18.719], [0.88, 0.268, 18.739], [3.624, 8.108, 18.745], [7.772, 2.241, 21.012], [2.304, 10.096, 20.946], [5.099, 6.136, 20.988], [2.266, 4.173, 20.913], [5.0, 0.33, 20.929], [7.85, 8.137, 20.938], [3.647, 2.205, 23.218], [6.379, 10.18, 23.071], [0.882, 6.125, 23.156], [6.383, 4.243, 23.316], [0.875, 0.262, 23.154], [3.732, 8.036, 23.204]]}}], "notes_on_the_results": {"notes": ["in cell 1 the two interfaces together are rich in the semiconductor's anions, as the search could choose among a face's endings and add atoms; a real contact with fewer to draw on could have another barrier", "at electron barriers under 0.09 eV the Fermi level is inside r²SCAN's own conduction band, whose electrons may hold the barrier up", "in 1 of its 2 cells the two crystals have mixed, so the interface isn't abrupt: the barrier there is that of the mixed layer found, and not of the contact's own crystal and face, and the interface energy includes the heat of that reaction, as far as this thin cell and short search let it go", "the search could add or remove atoms at the chemical potentials given, as if from a reservoir, and the interface energy includes what that gained; had the two crystals been their only source, with pure elements left over, the same cells would give 0.81 J/m², or less if those elements reacted in turn"]}, "run_times": ["structure search with the learned potential PET-MAD, 2 runs (135 to 138 atoms): 539 to 574 s each on 16 vCPUs (AMD EPYC, Intel Xeon).", "r²SCAN relaxation in our DFT code, 2 runs (135 to 138 atoms): 917 to 1,772 s each on 16 vCPUs (AMD EPYC, Intel Xeon).", "r²SCAN single point in our DFT code (135 atoms): 1,020 s on 16 vCPUs (AMD EPYC).", "r²SCAN single point in our DFT code (138 atoms): 183 s on 16 vCPUs (AMD EPYC)."]}